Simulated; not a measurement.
{"formula": "YPt2In3", "space_group": "P6/mmm", "property": "optical response and colour of a metal", "method": {"name": "r²SCAN", "program": "dft", "known_error": "In our tests on 21 metals, its reflectance near 633 nm missed the measured one by 4 percentage points in the median, but by 19 to 28 in copper, TiN and AuAl₂, and in an earlier test by 38 in VN."}, "notes": ["The spectrum is that of independent particles, without local fields or spin–orbit coupling. The free electrons' damping isn't calculated, but taken as 0.1 eV. The transitions between bands are smeared by 0.1 eV, and their lifetimes, which would smooth peaks and dips, are left out.", "A reflectance is a flat surface's at normal incidence, and the colour is that of its mirror reflection in daylight. They and ε are means over polarisations. The film is free-standing and has that mean ε, and the sunlight is AM1.5G. The sphere is far smaller than the wavelength, and a value for a range is a mean over photon energy. The dip is the lowest clear local minimum from 390 to 750 nm, and its place is only rough.", "The lowest plasmon is taken as the first energy at which ε₁ rises through zero with an ε₂ under 2, or under 5 if that zero is sharp. The strongest peak of energy loss can lie far higher. Over 8 eV ε₁ often grazes zero, so the plasmon can be many eV wide, and another zero could have counted. Its energy hasn't been tested against measurement."], "values": {"unscreened_plasma_energy_of_free_electrons_eV": 5.61, "least_unscreened_plasma_energy_over_polarisations_eV": 5.48, "polarisation_of_plasmon_and_onset": "none, as they are those of the mean ε", "lowest_plasmon_eV": 12.14, "interband_onset_eV": null, "reflectance_percent": {"450 nm": 46, "550 nm": 49, "633 nm": 46, "650 nm": 47}, "permittivity_at_633_nm": {"ε1": -0.05, "ε2": 12}, "dip_in_reflectance": {"wavelength_nm": 600, "reflectance_percent": 44}, "interband_ε2": {"0.5 eV": 53, "0.75 eV": 29, "1 eV": 17, "1.25 eV": 11, "1.5 eV": 12, "2 eV": 11, "3 eV": 13, "5 eV": 6.3}, "plasmonic_quality_−ε1/ε2_at_633_nm": 0.0, "colour_CIELAB": {"L*": 74, "a*": -3, "b*": 2, "C*": 4}, "sunlight_absorbed_by_an_opaque_piece_percent": 40, "daylight_through_a_10_nm_film_percent": 32, "width_of_hyperbolic_range_eV": 0.0, "absorption_of_a_small_sphere_in_water_um2_per_um3": {"400 to 700 nm": 18, "700 to 1350 nm": 7.9}, "mean_interband_ε2_from_800_to_2500_nm": 21}, "structure": {"cell": {"a": 5.756, "c": 4.442}, "sites": [["Y", "1a", 0, 0, 0], ["Pt", "2c", "1/3", "2/3", 0], ["In", "3g", 0.5, 0, 0.5]], "relaxed_in": "r²SCAN", "starting_structure": "a guess, made by putting other elements into a structure that a learned potential had relaxed, and scaling its cell"}, "ground_state": {"method": "r²SCAN", "program": "dft", "energy_above_hull_meV_per_atom": 231, "magnetic_order": "none"}, "notes_on_the_results": {"notes": ["The free electrons' plasma energy is 5.61 eV (5.5 across c and 5.9 along c). The mean ε₁ first rises through zero at 1.96 eV, but with an ε₂ of 12 that is too damped to count as a plasmon. The lowest zero that is sharp, or has little loss, is the plasmon at 12.14 eV.", "Up to 8 eV, the mean ε₂ of the transitions between bands has a local peak of 14 at 2.3 eV. It is already over 1 at 0.3 eV, the lowest energy that is looked at, so no onset is given. A clear window, in which it stays under 1 just above the plasmon, is looked for only where the plasmon lies under 5 eV.", "At 633 nm, by axis, ε is −1.7 + 12i across c and 3.3 + 12i along c. Depending on the polarisation, it reflects 48% across c and 41% along c, a contrast of 7 points.", "The absorption of a small sphere of it in water has no strong, clear peak between 0.5 and 5 eV, but rises to 72 μm² per μm³ by 5 eV. The sphere's plasmon needs ε₁ near −3.5 and a small ε₂.", "From 1.61 eV to 2.55 eV, ε₁ is negative for one polarisation and positive for another, and that is the widest of several such stretches. But to count as hyperbolic it has to be larger in size than ε₂ in both, and no such range is 0.05 eV wide. Within that stretch it comes nearest at 2.32 eV, where ε is −2.6 + 12i across c and 7.4 + 18i along c."]}, "run_times": {"this_property": ["r²SCAN single point with independent-particle optics (6 atoms, 640 k-points, 97 bands, k·p interpolation between the k-points): 55 s on 4 vCPUs (AMD EPYC)."]}}